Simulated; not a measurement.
{"material": "Pnma Ni₂Si(001) on R-3m PtCoO₂(0001)", "family": "joints between two conductors", "design": {"substrate": "PtCoO2", "film": "Ni2Si", "fit": 1}, "method": "One abrupt interface between two stoichiometric slabs in vacuum, at 0 K, with the film strained to the substrate. Indices are on the axes of each space group's standard setting. Each crystal was relaxed beforehand in r²SCAN+rVV10 in VASP. The learned potential PET-MAD ranked its faces and endings, and with D3 chose the arrangement, and but for magnetic metals and some other magnets set the film's thinning and inner displacements and each slab's far face, which DFT holds as they are. r²SCAN+rVV10 in our DFT code (PAW, 480 eV, dipole correction) relaxed up to 6 Å on each side of the interface, and the same atoms of each slab alone, for up to three pairs of endings. The values are those of the pair with the highest work of separation less the cost of its two cuts, which is the potential's less what the bare slabs gain in DFT.", "check_against_measurements": {"summary": "The works were compared with published values for 30 pairs. The 6 pairs of solid elements, whose values rest on estimated surface energies, were 0.27 J/m² off (root mean square), but the 24 of a metal on a carbide, nitride or boride, mostly measured as liquid drops and then raised by 28% (the median by which the solid metals' calculated surface energies exceed their liquids' measured surface tensions), were 1.3 J/m² too high on average, and their differences hardly beat predicting none (1.15 against 1.26 J/m²). The work functions of 41 faces, nearly all of elements, were 0.31 eV off, and 0.11 eV too low on average. Works between other compounds, and the distance, are unchecked. About a fifth of the library was added after this comparison: most of its magnets, ordered alloys and semimetals, every crystal of over 24 atoms, and those with Pr, Nd or a noble gas.", "properties": {"work of separation": {"bar": "missed, with an error in a change of 1.18 J/m², against a bar of 0.45 and 1.44 for predicting no change", "least_change_taken_as_resolved": "1.45 J/m²"}, "contact potential": {"bar": "missed, with an error in a change of 0.41 eV, against a bar of 0.30 and 0.82 for predicting no change", "least_change_taken_as_resolved": "0.45 eV"}}}, "warnings": ["Nothing tests how far the two crystals would react in time, or whether this interface could be grown. Other faces, endings or oxygen contents can give very different values."], "caution": "Some of these results are doubtful; see the notes after them.", "substrate": {"formula": "PtCoO2", "space_group": "R-3m", "lattice_lengths_A": [2.815, 2.815, 17.819], "face": "(0001)", "cells_in_the_ending": 1, "outer_planes_before_relaxing": "Pt, O at 2.0 Å, Co at 3.0 Å", "on_the_relaxed_bare_face": "each element's outermost atom lies at a depth of 0.0 Å for Pt, 2.0 Å for O and 3.0 Å for Co", "bare_work_function_eV": 5.27}, "film": {"formula": "Ni2Si", "space_group": "Pnma", "lattice_lengths_A": [4.913, 3.698, 6.996], "face": "(001)", "cells_in_the_ending": 1, "outer_planes_before_relaxing": "Si, Ni at 0.4 Å, Ni at 1.2 Å, Si at 1.6 Å", "on_the_relaxed_bare_face": "each element's outermost atom lies at a depth of 0.0 Å for Si and 0.3 Å for Ni", "note": "The lattice lengths are the unstrained crystal's, and the bare levels the strained film's.", "bare_work_function_eV": 5.0}, "fit": "3 cells of Ni₂Si(001) on 8 of PtCoO₂(0001), with [100] along [10-10], in 54.9 Å² and 136 atoms; the film is strained by +1.5% and −0.7% in the plane and −0.2% along its normal", "values": {"work_of_separation_J_per_m2": 5.68, "shortest_distance_across_A": 2.28, "contact_potential_eV": -0.27}, "standard_errors": {}, "definitions": {"work_of_separation_J_per_m2": "The energy to part the interface into two relaxed slabs, with the film still strained.", "shortest_distance_across_A": "The shortest distance between an atom of the substrate and one of the film.", "contact_potential_eV": "The film's work function less the substrate's, on the bare faces that join."}, "search": ["the learned potential PET-MAD, with D3's dispersion, relaxed 96 placings of 6 pairs of endings, and has a work of separation of 5.68 J/m² for this one", "PtCoO₂ ends, before relaxing and in one cell of its face, in Pt, O at 2.0 Å, Co at 3.0 Å", "Ni₂Si ends, before relaxing and in one cell of its face, in Si, Ni at 0.4 Å, Ni at 1.2 Å, Si at 1.6 Å"], "other_endings": ["in the same DFT with Ni₂Si ending in Ni, Si at 0.4 Å, Ni at 1.0 Å, Ni at 1.6 Å, which ranks 0.23 J/m² behind: contact potential −0.67 eV and work of separation 5.39 J/m², with a bare work function of 4.60 eV for Ni₂Si and Si–Pt nearest across (its joined cell's furthest atom, of Pt, moved 0.35 Å)", "in the same DFT with Ni₂Si ending in Ni, Si at 0.6 Å, Ni at 1.0 Å, Ni at 1.9 Å, which ranks 0.44 J/m² behind: contact potential −0.57 eV and work of separation 5.19 J/m², with a bare work function of 4.70 eV for Ni₂Si and Si–Pt nearest across (its joined cell's furthest atom, of Si, moved 0.45 Å)"], "bonding": "shortest distance across 2.28 Å (Si–Pt, the film's atom first); contacts within 1.17 times their covalent radii and 0.7 Å of both atoms' shortest: Si–Pt 18.2 per nm² at 2.28–2.55 Å, Ni–Pt 21.9 per nm² at 2.45–2.80 Å", "structure": {"cell_A": [[0.0, 4.876, 0.0], [-11.261, 0.0, 0.0], [0.0, 0.0, 38.4]], "symbols": "O Co O Pt O Co O Pt O Co O Pt O Co O Pt O Co O Pt O Co O Pt O Co O Pt O Co O Pt O Co O Pt O Co O Pt O Co O Pt O Co O Pt O Co O Pt O Co O Pt O Co O Pt O Co O Pt Ni Ni Si Ni Ni Si Ni Ni Si Ni Ni Si Ni Ni Si Ni Ni Si Ni Ni Si Ni Ni Si Ni Ni Si Ni Ni Si Ni Ni Si Ni Ni Si Ni Ni Si Ni Ni Si Ni Ni Si Ni Ni Si Ni Ni Si Ni Ni Si Ni Ni Si Ni Ni Si Ni Ni Si Ni Ni Si Ni Ni Si Ni Ni Si", "substrate_atoms": 64, "positions_from_the_learned_potential_A": [[-7.04, 0.81, 6.95], [-8.44, 1.62, 7.82], [-9.85, 2.44, 8.82], [-9.85, 2.44, 10.79], [-9.84, 2.44, 12.78], [-7.04, 0.81, 13.75], [-8.43, 1.62, 14.69], [-8.47, 1.68, 16.77], [-8.44, 3.25, 6.95], [-9.85, 4.06, 7.82], [-11.26, 4.87, 8.82], [-0.0, 4.88, 10.79], [-0.0, 0.01, 12.78], [-8.44, 3.26, 13.75], [-9.88, 4.07, 14.69], [-9.9, 3.96, 16.76], [-4.22, 0.81, 6.95], [-5.63, 1.62, 7.82], [-7.04, 2.44, 8.82], [-7.04, 2.44, 10.79], [-7.03, 2.44, 12.79], [-4.23, 0.81, 13.75], [-5.63, 1.62, 14.68], [-5.64, 1.72, 16.74], [-5.63, 3.25, 6.95], [-7.04, 4.06, 7.82], [-8.44, 4.87, 8.82], [-8.45, 4.88, 10.79], [-8.44, 0.0, 12.79], [-5.63, 3.26, 13.76], [-7.05, 4.07, 14.74], [-7.09, 4.12, 16.97], [-1.41, 0.81, 6.95], [-2.81, 1.62, 7.82], [-4.22, 2.44, 8.82], [-4.22, 2.44, 10.79], [-4.23, 2.44, 12.79], [-1.4, 0.82, 13.75], [-2.83, 1.62, 14.68], [-2.81, 1.68, 16.77], [-2.81, 3.25, 6.95], [-4.22, 4.06, 7.82], [-5.63, 4.87, 8.82], [-5.63, 4.88, 10.79], [-5.63, 4.87, 12.79], [-2.82, 3.26, 13.75], [-4.22, 4.07, 14.74], [-4.18, 4.12, 16.97], [-9.85, 0.81, 6.95], [-11.26, 1.62, 7.82], [-1.41, 2.44, 8.82], [-1.41, 2.44, 10.79], [-1.42, 2.44, 12.78], [-9.87, 0.82, 13.75], [-0.0, 1.63, 14.69], [-0.01, 1.57, 17.61], [-11.26, 3.25, 6.95], [-1.41, 4.06, 7.82], [-2.81, 4.87, 8.82], [-2.82, 4.88, 10.79], [-2.82, 4.88, 12.79], [-0.0, 3.24, 13.73], [-1.39, 4.07, 14.69], [-1.37, 3.96, 16.76], [-0.02, 1.29, 31.45], [-0.02, 3.76, 31.01], [-9.4, 2.51, 30.68], [-9.4, 0.26, 30.16], [-0.02, 1.95, 29.21], [-0.02, 4.56, 28.91], [-9.4, 3.35, 28.26], [-9.4, 0.9, 27.68], [-0.02, 2.13, 26.99], [-0.02, 4.42, 26.63], [-9.4, 2.77, 25.81], [-9.4, 0.16, 25.43], [-0.02, 1.38, 24.78], [-0.02, 3.81, 24.18], [-9.41, 2.62, 23.53], [-9.42, 0.33, 23.15], [-0.02, 2.0, 22.31], [-0.01, 4.59, 21.89], [-9.4, 3.39, 21.29], [-9.4, 0.95, 20.73], [-0.01, 2.17, 20.01], [-0.01, 4.46, 19.53], [-9.33, 2.78, 18.91], [-9.23, 0.37, 18.52], [-3.77, 1.29, 31.45], [-3.77, 3.76, 31.01], [-1.89, 2.51, 30.68], [-1.89, 0.26, 30.16], [-3.77, 1.95, 29.21], [-3.77, 4.56, 28.91], [-1.89, 3.35, 28.26], [-1.89, 0.9, 27.68], [-3.77, 2.13, 26.99], [-3.77, 4.42, 26.63], [-1.89, 2.77, 25.81], [-1.89, 0.16, 25.43], [-3.77, 1.38, 24.78], [-3.77, 3.81, 24.18], [-1.88, 2.62, 23.53], [-1.88, 0.33, 23.15], [-3.77, 2.0, 22.35], [-3.76, 4.6, 21.96], [-1.89, 3.39, 21.29], [-1.89, 0.95, 20.73], [-3.79, 2.1, 20.08], [-3.8, 4.39, 19.66], [-1.96, 2.78, 18.91], [-2.06, 0.37, 18.52], [-7.52, 1.29, 31.45], [-7.52, 3.76, 31.01], [-5.65, 2.51, 30.68], [-5.65, 0.26, 30.16], [-7.52, 1.95, 29.21], [-7.52, 4.56, 28.91], [-5.65, 3.35, 28.26], [-5.65, 0.9, 27.68], [-7.52, 2.13, 26.99], [-7.52, 4.42, 26.63], [-5.65, 2.77, 25.81], [-5.65, 0.16, 25.43], [-7.52, 1.38, 24.78], [-7.52, 3.81, 24.18], [-5.65, 2.61, 23.54], [-5.65, 0.33, 23.17], [-7.52, 2.0, 22.35], [-7.53, 4.59, 21.96], [-5.65, 3.38, 21.32], [-5.64, 0.93, 20.76], [-7.5, 2.1, 20.08], [-7.49, 4.39, 19.66], [-5.64, 2.76, 18.95], [-5.64, 0.33, 18.55]], "relaxed_positions_A": [[-7.04, 0.81, 6.95], [-8.44, 1.62, 7.82], [-9.85, 2.44, 8.82], [-9.85, 2.44, 10.79], [-9.85, 2.44, 12.78], [-7.04, 0.81, 13.75], [-8.44, 1.62, 14.7], [-8.48, 1.68, 16.8], [-8.44, 3.25, 6.95], [-9.85, 4.06, 7.82], [-11.26, 4.87, 8.82], [-0.0, 4.88, 10.79], [-0.0, 0.0, 12.78], [-8.45, 3.26, 13.76], [-9.87, 4.06, 14.7], [-9.89, 3.98, 16.78], [-4.22, 0.81, 6.95], [-5.63, 1.62, 7.82], [-7.04, 2.44, 8.82], [-7.04, 2.44, 10.79], [-7.03, 2.44, 12.79], [-4.22, 0.81, 13.75], [-5.63, 1.62, 14.69], [-5.64, 1.72, 16.76], [-5.63, 3.25, 6.95], [-7.04, 4.06, 7.82], [-8.44, 4.87, 8.82], [-8.45, 4.88, 10.79], [-8.45, -0.0, 12.79], [-5.63, 3.26, 13.77], [-7.05, 4.07, 14.76], [-7.06, 4.13, 16.98], [-1.41, 0.81, 6.95], [-2.81, 1.62, 7.82], [-4.22, 2.44, 8.82], [-4.22, 2.44, 10.79], [-4.23, 2.44, 12.79], [-1.4, 0.82, 13.75], [-2.83, 1.62, 14.7], [-2.79, 1.68, 16.8], [-2.81, 3.25, 6.95], [-4.22, 4.06, 7.82], [-5.63, 4.87, 8.82], [-5.63, 4.88, 10.79], [-5.63, 4.87, 12.79], [-2.82, 3.26, 13.76], [-4.21, 4.07, 14.76], [-4.21, 4.13, 16.98], [-9.85, 0.81, 6.95], [-11.26, 1.62, 7.82], [-1.41, 2.44, 8.82], [-1.41, 2.44, 10.79], [-1.42, 2.44, 12.78], [-9.87, 0.82, 13.75], [-0.0, 1.63, 14.7], [-0.01, 1.57, 17.61], [-11.26, 3.25, 6.95], [-1.41, 4.06, 7.82], [-2.81, 4.87, 8.82], [-2.82, 4.88, 10.79], [-2.82, 4.87, 12.79], [-0.0, 3.23, 13.74], [-1.39, 4.06, 14.7], [-1.38, 3.98, 16.79], [-0.01, 1.26, 31.5], [-0.01, 3.74, 31.07], [-9.4, 2.49, 30.74], [-9.4, 0.24, 30.21], [-0.01, 1.93, 29.27], [-0.01, 4.54, 28.97], [-9.4, 3.32, 28.31], [-9.4, 0.88, 27.73], [-0.01, 2.1, 27.04], [-0.01, 4.39, 26.68], [-9.4, 2.74, 25.87], [-9.4, 0.14, 25.48], [-0.01, 1.35, 24.83], [-0.01, 3.79, 24.23], [-9.41, 2.57, 23.58], [-9.41, 0.3, 23.2], [-0.01, 1.98, 22.34], [-0.01, 4.61, 21.91], [-9.4, 3.39, 21.36], [-9.39, 0.95, 20.75], [-0.01, 2.16, 20.01], [-0.01, 4.44, 19.57], [-9.31, 2.8, 18.94], [-9.23, 0.37, 18.56], [-3.76, 1.26, 31.5], [-3.77, 3.74, 31.07], [-1.89, 2.49, 30.74], [-1.89, 0.24, 30.21], [-3.77, 1.93, 29.27], [-3.76, 4.54, 28.97], [-1.89, 3.32, 28.31], [-1.89, 0.88, 27.73], [-3.76, 2.1, 27.04], [-3.77, 4.39, 26.68], [-1.89, 2.74, 25.87], [-1.89, 0.14, 25.48], [-3.77, 1.35, 24.83], [-3.77, 3.79, 24.23], [-1.88, 2.57, 23.58], [-1.87, 0.3, 23.2], [-3.77, 1.98, 22.4], [-3.76, 4.6, 21.99], [-1.88, 3.39, 21.36], [-1.89, 0.95, 20.75], [-3.78, 2.14, 20.14], [-3.82, 4.41, 19.7], [-1.97, 2.8, 18.94], [-2.05, 0.37, 18.56], [-7.52, 1.26, 31.5], [-7.52, 3.74, 31.07], [-5.64, 2.49, 30.74], [-5.64, 0.24, 30.21], [-7.52, 1.93, 29.27], [-7.52, 4.54, 28.97], [-5.64, 3.32, 28.31], [-5.64, 0.88, 27.73], [-7.52, 2.1, 27.04], [-7.52, 4.39, 26.68], [-5.64, 2.74, 25.87], [-5.64, 0.14, 25.48], [-7.52, 1.35, 24.83], [-7.52, 3.79, 24.23], [-5.64, 2.56, 23.6], [-5.64, 0.3, 23.22], [-7.52, 1.98, 22.4], [-7.53, 4.6, 21.99], [-5.64, 3.38, 21.39], [-5.64, 0.95, 20.78], [-7.5, 2.14, 20.14], [-7.47, 4.41, 19.7], [-5.64, 2.78, 18.97], [-5.64, 0.35, 18.58]], "largest_force_eV_per_A": 0.017}, "notes_on_the_results": {"warnings": ["The crystals have begun to react or mix, and the values include that. These atoms have lost at least half of their shortest bonds to their own crystal, and are bonded to the other: 1 Pt of PtCoO₂ (from O to Si)."]}, "run_times": ["structure search with the learned potential PET-MAD and D3 (136 atoms): 411 s on 16 vCPUs (AMD EPYC).", "r²SCAN+rVV10 relaxation of a slab in our DFT code, 7 runs (64 to 136 atoms): 57 to 825 s each on 16 vCPUs (AMD EPYC).", "r²SCAN+rVV10 single point of a slab in our DFT code, 7 runs (64 to 136 atoms): 39 to 717 s each on 16 vCPUs (AMD EPYC, Intel Xeon)."]}